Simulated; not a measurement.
{"formula": "LiAt·H2O", "space_group": "Pmma", "property": "spin–orbit splittings at the band edges", "method": {"name": "r²SCAN with spin–orbit coupling", "program": "dft", "known_error": "In our tests on 11 semiconductors with no atom heavier than tellurium, r²SCAN's split-off energies were typically 5% under the measured ones (in Carrier and Wei, arXiv:cond-mat/0403409), while its gaps are usually too narrow, and its spin splittings have had only one test against measurement (Sakano et al., arXiv:1205.3005)."}, "notes": ["The bands, and so the gap, were made self-consistent with spin–orbit coupling, with no atom moved.", "The crystal has an inversion, which with time reversal keeps every level twofold, so no band's spins are split.", "Coordinates of k are in the reciprocal axes of the conventional cell.", "The remaining notes are on the crystal's structure and ground state.", "Nearly all the compounds of At from which the hull is built are copies of like elements' compounds, so a missing competing phase is likelier than usual.", "Spin–orbit coupling, left out unless a result names it, is strong in At. In our r²SCAN tests it raised four astatides' formation energies by 0.2 eV per At atom, lowered KAtF₄'s by as much, and narrowed the astatides' gaps by up to 0.9 eV.", "The gap in r²SCAN+rVV10 is typically 20 to 30% too narrow, by our tests.", "With spin–orbit coupling a gap in r²SCAN+rVV10 is usually too narrow, so it needn't be nearer the real one than the gap without."], "structure": {"cell": {"a": 6.39, "b": 4.431, "c": 5.748}, "sites": [["Li", "2a", 0, 0, 0], ["O", "2e", 0.25, 0, 0.2246], ["H", "4k", 0.25, 0.1727, 0.3305], ["At", "2f", 0.25, 0.5, 0.7372]], "relaxed_in": "r²SCAN+rVV10", "starting_structure": "a guess, made by putting other elements into another crystal's structure, with its cell estimated from like compounds, by learned potentials and a fit to DFT's volumes"}, "values": {"r²SCAN_gap_without_the_coupling_eV": 3.18, "r²SCAN_gap_with_the_coupling_eV": 2.61, "valence_top_at": "zone-boundary point k = (0, 0.5, 0)", "conduction_bottom_at": "Γ", "valence_spin_splitting_meV": 0, "valence_spin_splitting_coefficient_α_eV_Å": 0, "conduction_spin_splitting_meV": 0, "conduction_spin_splitting_coefficient_α_eV_Å": 0}, "ground_state": {"method": "r²SCAN+rVV10", "program": "dft", "energy_above_hull_meV_per_atom": 0, "magnetic_order": "none"}, "notes_on_the_results": {"notes": ["Without the coupling, neither edge is a threefold level that lies clear of the other bands, so no split-off energy is given."]}, "run_times": {"this_property": ["r²SCAN single point, 2 runs (10 atoms): 4 s (60 k-points) and 10 s (240 k-points) on 4 vCPUs (Intel Xeon).", "r²SCAN single point with band energies, 2 runs (10 atoms, 60 k-points): 7 s (bands at 22 k-points) and 13 s (bands at 90 k-points) on 4 vCPUs (Intel Xeon).", "r²SCAN+SOC single point with band energies (10 atoms, 60 k-points, with a search for the band edges over many further k-points): 82 s on 16 vCPUs (Intel Xeon).", "Together these used 24 vCPU-minutes."]}}